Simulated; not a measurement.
{"formula": "La4Zn3Bi8", "space_group": "I-42m", "property": "electric field gradients and quadrupole couplings", "method": {"name": "r²SCAN+rVV10", "program": "dft", "known_error": "In our tests on 74 crystals, 83 quadrupole couplings of various elements lay typically 10% from the measured ones, and within 25% four times in five, though small ones can be far off."}, "notes": ["The gradients are for atoms at rest. Vzz is the tensor's principal value of largest size. A coupling is the size of eQVzz/h, for the isotope's tabulated quadrupole moment Q (Stone, IAEA, INDC(NDS)-0833, 2021, and for Bi arXiv:2503.19488). A site's number counts its element's sites in the structure's order. The gradients are calculated with harder PAW data than usual, which can change the gradients at elements other than Bi by about a tenth.", "Spin–orbit coupling is left out, which can move the gradients at and beside Bi. In our tests it moved some heavy elements' by next to nothing, and Bi's in Bi₂Se₃ by over half."], "caution": "Some of these results are doubtful; see the notes after them.", "values": {"sites": {"La": {"Vzz_1e21_V_per_m2": -1.71, "asymmetry": 0.79, "isotope": "139La", "quadrupole_coupling_size_MHz": 8.54, "highest_NQR_line_MHz": 1.71}, "Zn1": {"Vzz_1e21_V_per_m2": -1.94, "asymmetry": 0.0, "isotope": "67Zn", "quadrupole_coupling_size_MHz": 5.71, "highest_NQR_line_MHz": 1.71}, "Zn2": {"Vzz_1e21_V_per_m2": 1.57, "asymmetry": 0.25, "isotope": "67Zn", "quadrupole_coupling_size_MHz": 4.65, "highest_NQR_line_MHz": 1.38}, "Bi1": {"Vzz_1e21_V_per_m2": -73.6, "asymmetry": 0.0, "Vzz_axis": "along c", "isotope": "209Bi", "quadrupole_coupling_size_MHz": 751, "highest_NQR_line_MHz": 125}, "Bi2": {"Vzz_1e21_V_per_m2": -77.4, "asymmetry": 0.04, "Vzz_axis": "along c", "isotope": "209Bi", "quadrupole_coupling_size_MHz": 790, "highest_NQR_line_MHz": 132}, "Bi3": {"Vzz_1e21_V_per_m2": -31.0, "asymmetry": 0.53, "Vzz_axis": "at 77° to its shortest bond (to Zn)", "isotope": "209Bi", "quadrupole_coupling_size_MHz": 317, "highest_NQR_line_MHz": 51.6}}}, "structure": {"cell": {"a": 6.5, "c": 20.651}, "sites": [["La", "8i", 0.246, 0.246, 0.1263], ["Zn", "2a", 0, 0, 0], ["Zn", "4c", 0, 0.5, 0], ["Bi", "4d", 0, 0.5, 0.25], ["Bi", "4e", 0, 0, 0.251], ["Bi", "8i", 0.2462, 0.2462, 0.4212]], "relaxed_in": "r²SCAN+rVV10", "starting_structure": "a calculated one, made by putting other elements into a structure from the Materials Project or the Crystallography Open Database and relaxing it with the learned potential PET-OMat"}, "ground_state": {"method": "r²SCAN+rVV10", "program": "dft", "energy_above_hull_meV_per_atom": 21, "magnetic_order": "none"}, "notes_on_the_results": {"notes": ["By Löwdin's projections, Bi1's p orbital along the axis of Vzz holds 1.34 electrons, and the two across it 1.00 each on average; Bi2's p orbital along the axis of Vzz holds 1.35 electrons, and the two across it 1.00 each on average; Bi3's p orbital along the axis of Vzz holds 1.36 electrons, and the two across it 1.30 each on average. These counts move charge from anions to cations, so they compare only between sites with like neighbours, and to about 0.03 electron. In our tests such counts followed large changes of a gradient, but not always those of about 10%.", "At La, Zn1 and Zn2, a coarser mesh of k-points may change the gradient by up to a quarter, or by 0.04 × 10²¹ V/m² where it is small."]}, "run_times": {"this_property": ["r²SCAN+rVV10 single point with electric field gradients, 2 runs (15 atoms, 800 eV cutoff): 74 s (243 k-points) and 3.9 min (512 k-points) on 16 vCPUs (Intel Xeon).", "r²SCAN+rVV10 single point (15 atoms, 243 k-points): 65 s on 16 vCPUs (Intel Xeon).", "Together these used 99 vCPU-minutes."]}}